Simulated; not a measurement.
{"formula": "Cs3As2Br6Cl3", "space_group": "P-3m1", "property": "effective masses", "method": {"name": "r²SCAN+rVV10 without spin–orbit coupling or phonons, as the bare bands' conductivity masses, averaged over each edge's carriers at 300 K", "program": "The DFT code and BoltzTraP2 26.3.1", "known_error": "In our tests against HSE06 with spin–orbit coupling, r²SCAN's mean masses were 8% off for the electrons of 12 semiconductors and 13% off for the holes of nine, which were mostly too light."}, "notes": ["A carrier's mass is the harmonic mean over directions.", "The distance to the next band is the least at one k-point, among the states within 0.1 eV of the edge.", "The remaining notes are on the crystal's structure and ground state.", "The gap of a halide in r²SCAN+rVV10 is typically 25 to 35% too narrow, by our tests."], "structure": {"cell": {"a": 7.512, "c": 9.15}, "sites": [["Cs", "1a", 0, 0, 0], ["Cs", "2d", "1/3", "2/3", 0.3143], ["As", "2d", "1/3", "2/3", 0.8197], ["Br", "6i", 0.1728, 0.8272, 0.6708], ["Cl", "3e", 0.5, 0, 0]], "relaxed_in": "r²SCAN+rVV10", "starting_structure": "a calculated one, made by putting other elements into a structure from the Materials Project or the Crystallography Open Database and relaxing it with the learned potential PET-OMat"}, "values": {"electron_mass_mₑ": 0.39, "electron_masses_by_direction_mₑ": {"in the ab plane": 0.36, "along c": 0.46}, "electron_density_of_states_mass_mₑ": 0.4, "effective_density_of_conduction_states_at_300_K_per_cm3": 6.4e+18, "conduction_bottom_at": "Γ", "distance_to_the_next_conduction_band_eV": 0.69, "hole_mass_mₑ": 1.1, "hole_masses_by_direction_mₑ": {"in the ab plane": 2.5, "along c": 0.49}, "hole_density_of_states_mass_mₑ": 2.3, "effective_density_of_valence_states_at_300_K_per_cm3": 8.9e+19, "valence_top_at": "Γ", "distance_to_the_next_valence_band_eV": 0.74}, "ground_state": {"method": "r²SCAN+rVV10", "program": "dft", "energy_above_hull_meV_per_atom": 2, "magnetic_order": "none"}, "run_times": {"this_property": ["r²SCAN+rVV10 single point with band energies, 6 runs (14 atoms, 18 k-points): from 6 s (bands at 24 k-points) to 45 s (bands at 320 k-points) on 16 vCPUs, summing to 1.8 min.", "r²SCAN+rVV10 single point with band energies (14 atoms, 18 k-points, bands at 1 k-point): 14 s on 4 vCPUs (Intel Xeon).", "BoltzTraP2, band interpolation and Boltzmann transport (14 atoms, 4 bands, 427 irreducible k-points): 7 s on 4 vCPUs (AMD EPYC).", "Together these used 29 vCPU-minutes."]}}